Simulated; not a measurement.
{"formula": "GaH2Br5", "space_group": "P1", "property": "spin–orbit splittings at the band edges", "method": {"name": "r²SCAN with spin–orbit coupling", "program": "dft", "known_error": "In our tests on 11 semiconductors with no atom heavier than tellurium, r²SCAN's split-off energies were typically 5% under the measured ones (in Carrier and Wei, arXiv:cond-mat/0403409), while its gaps are usually too narrow, and its spin splittings have had only one test against measurement (Sakano et al., arXiv:1205.3005)."}, "notes": ["The bands, and so the gap, were made self-consistent with spin–orbit coupling, with no atom moved.", "The remaining notes are on the crystal's structure and ground state.", "The gap of a halide in r²SCAN+rVV10 is typically 25 to 35% too narrow, by our tests."], "caution": "Some of these results are doubtful; see the notes after them.", "values": {"r²SCAN_gap_without_the_coupling_eV": 3.89, "r²SCAN_gap_with_the_coupling_eV": 3.8, "valence_top_at": "Γ", "conduction_bottom_at": "Γ", "valence_spin_splitting_meV": 4, "valence_spin_splitting_coefficient_α_eV_Å": 0.09, "conduction_spin_splitting_meV": 0, "conduction_spin_splitting_coefficient_α_eV_Å": 0.06}, "structure": {"cell": {"a": 5.376, "b": 6.898, "c": 6.833, "alpha": 79.65, "beta": 67.74, "gamma": 65.17}, "sites": [["Ga", "1a", 0, 0, 0], ["H", "1a", 0.0338, 0.3944, 0.6123], ["H", "1a", 0.3591, 0.0807, 0.2251], ["Br", "1a", 0.0438, 0.2722, 0.1364], ["Br", "1a", 0.2058, 0.5205, 0.5076], ["Br", "1a", 0.4147, 0.6997, 0.9299], ["Br", "1a", 0.616, 0.9191, 0.3041], ["Br", "1a", 0.8121, 0.1328, 0.7306]], "relaxed_in": "r²SCAN+rVV10", "starting_structure": "a calculated one from the Alexandria database"}, "ground_state": {"method": "r²SCAN+rVV10", "program": "dft", "energy_above_hull_meV_per_atom": 13, "magnetic_order": "none"}, "notes_on_the_results": {"notes": ["Without the coupling, the valence edge at Γ has three levels within 385 meV. With it, the second pair of levels there lies 243 meV lower than the first, and the third 568 meV lower. The closest fit to one threefold level has a split-off energy of 355 meV. That doesn't count as a value, since levels so far apart may be unrelated, and fit by chance.", "Without the coupling, the conduction edge isn't a threefold level that lies clear of the other bands, so it gets no split-off energy.", "Spins at the valence edge: the band's two branches lie 4.4 meV apart. The edge lies 0.030 Å⁻¹ from Γ, where time reversal makes them meet, and under 1 meV higher than the band there. Near Γ they part by 2αk, with a linear coefficient α of 0.09 eV Å roughly along [3 −2 1], 0.07 roughly along [2 0 −3], and next to nothing at right angles to both. The spins mix Rashba's pattern with Dresselhaus's. Their component along any one axis makes up at most 70% of their squared length, with each direction of k weighted by its splitting squared. But the spin–orbit field that splits the branches keeps less to one axis than the spins do, since they follow it more fully along some axes than along others. The field's share, which is the largest α² over the sum of α² along α's three principal axes, is 61%, and counts as the overall share. Rashba's pattern makes up 50% of the spins' squared length, with the same weights.", "Spins at the conduction edge: the band's two branches lie within 1 meV of each other. Near Γ they part by 2αk, with a linear coefficient α of 0.06 eV Å roughly along [1 3 1] and next to nothing across it. The spins keep mostly to one axis, roughly along [3 −2 1]. Their component along it makes up 97% of their squared length, with each direction of k weighted by its splitting squared. Rashba's pattern makes up 59% of the spins' squared length, with the same weights."]}, "run_times": {"this_property": ["r²SCAN single point (8 atoms, 60 k-points): 14 s on 4 vCPUs (Intel Xeon).", "r²SCAN single point (8 atoms, 210 k-points): 3 s on 16 vCPUs (AMD EPYC).", "r²SCAN single point with band energies (8 atoms, 60 k-points, bands at 189 k-points): 5 s on 16 vCPUs (AMD EPYC).", "r²SCAN single point with band energies (8 atoms, 60 k-points, bands at 7 k-points): 6 s on 4 vCPUs (Intel Xeon).", "r²SCAN+SOC single point with band energies (8 atoms, 60 k-points, with a search for the band edges over many further k-points): 22 s on 16 vCPUs (Intel Xeon).", "Together these used 9.3 vCPU-minutes."]}}